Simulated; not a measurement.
{"formula": "MnVO4", "space_group": "Imma", "property": "lattice thermal conductivity", "of": {"temperature_K": 600}, "method": {"name": "the phonons' Boltzmann equation with three-phonon, four-phonon and isotope scattering but none by spins, and wave-like tunnelling between branches, on forces from r²SCAN+U", "program": "The DFT code, phono3py 4.13 and FourPhonon 1.3, with our own scripts for the force constants", "known_error": "In our test of r²SCAN near 300 K on 7 crystals with such strongly damped phonons, it was typically a factor of 1.4 from the measured value, and mostly too low. None of those was a metal or a magnet, or held hydrogen."}, "notes": ["The crystal is taken as perfectly ordered, and any mixing of its elements on one kind of site, as in a solid solution, would usually lower the conductivity, and greatly if their masses differ widely.", "The conductivity is a mean over directions, for the perfect lattice as it is at 0 K, whether or not that survives to this temperature.", "The force constants were fitted to the forces in 58 randomly displaced supercells, with Born charges found by perturbation theory with PBEsol+U, on the crystal as relaxed in that, with a U of 3.9 eV on Mn and 2.4 eV on V.", "The strongest bonds set the cubic forces' share, which says little of a loosely held atom.", "The carriers' medians are weighted by the heat that each mode carries, and that of the free path needn't be the product of the other two. These medians follow whichever modes still carry the heat, so more scattering can raise them.", "The carriers' speed along a direction is only its part that way, and the figures that name no direction are of the mean.", "Branches are counted from the lowest at each wavevector.", "The phonons' mesh has 686 wavevectors, and a listed mode's share of the heat is that of all its equivalent wavevectors together. The modes nearest Γ also stand for the longer waves that the mesh misses, so their shares, and those of the lowest frequencies, depend on the mesh. The four-phonon rates are sampled at random, so the lifetime and share of a mode that is scattered mostly that way can be far off.", "Tunnelling between branches is in the conductivity, and is left out of the shares of the heat and of the medians.", "An element's sites are numbered in the order in which the structure lists them.", "The heat capacity and the diffusivity too are the vibrations' alone.", "Wavevectors q are in the reciprocal axes of the conventional cell.", "The remaining notes are on the crystal's structure and ground state.", "In our tests on oxides, the gap in r²SCAN with a U missed measured ones by 0.5 eV on average, and was about as often too wide as too narrow.", "r²SCAN+U can choose the wrong magnetic order, or give one to a crystal that really has none."], "caution": "Some of these results are doubtful; see the notes after them.", "values": {"conductivity_W_per_m_K": 6.0, "conductivity_by_axis_W_per_m_K": {"a": 8.8, "b": 7.0, "c": 2.3}, "isotopically_pure_conductivity_W_per_m_K": 6.0, "conductivity_in_100_nm_grains_W_per_m_K": 5.0, "conductivity_by_axis_within_one_100_nm_grain_W_per_m_K": {"a": 7.5, "b": 5.6, "c": 1.7}, "frequency_below_which_heat_is_carried_in_100_nm_grains_cm-1": {"50%": 127, "90%": 452}, "percent_of_heat_by_the_lowest_three_branches_in_100_nm_grains": 55, "lattice_thermal_diffusivity_mm2_per_s": 1.7, "isochoric_heat_capacity_MJ_per_m3_K": 3.57, "heat_carriers": {"median_free_path_nm": 11, "median_speed_km_per_s": 3.6, "median_lifetime_ps": 2.4, "percent_of_heat_capacity_that_carries_half_the_heat": 1.4}, "heat_carriers_along_the_best_direction": {"median_speed_km_per_s": 3.2, "median_lifetime_ps": 1.8, "percent_of_heat_capacity_that_carries_half_the_heat": 1.4}, "heat_carriers_along_the_worst_direction": {"median_speed_km_per_s": 2.6, "median_lifetime_ps": 3.5, "percent_of_heat_capacity_that_carries_half_the_heat": 0.33}, "frequency_below_which_heat_is_carried_cm-1": {"50%": 106, "90%": 388}, "percent_of_heat_by_frequency_cm-1": {"0 to 100": 45, "100 to 200": 31, "200 to 300": 10, "300 to 400": 5, "400 to 500": 2, "500 to 600": 3, "over 600": 5}, "percent_of_heat_by_branch": {"1": 22, "2": 21, "3": 20, "4": 4, "5": 5, "6": 1, "7 to 36": 26}, "modes_that_carry_the_most_heat": [{"branch": 3, "at": "q = (0, 1/7, 1/7)", "equivalent_wavevectors": 4, "frequency_cm-1": 75, "speed_km_per_s": 8.8, "lifetime_ps": 7.1, "percent_of_heat": 3.1}, {"branch": 2, "at": "q = (1/7, 0, 1/7)", "equivalent_wavevectors": 4, "frequency_cm-1": 46, "speed_km_per_s": 4.8, "lifetime_ps": 19, "percent_of_heat": 2.6}, {"branch": 3, "at": "q = (1/7, 1/7, 1/7)", "equivalent_wavevectors": 8, "frequency_cm-1": 106, "speed_km_per_s": 8.6, "lifetime_ps": 3.1, "percent_of_heat": 2.4}, {"branch": 1, "at": "q = (0, 0, 1/7)", "equivalent_wavevectors": 2, "frequency_cm-1": 18, "speed_km_per_s": 2.6, "lifetime_ps": 110, "percent_of_heat": 2.3}, {"branch": 2, "at": "q = (0, 1/7, 0)", "equivalent_wavevectors": 2, "frequency_cm-1": 40, "speed_km_per_s": 5.1, "lifetime_ps": 22, "percent_of_heat": 2.0}, {"branch": 1, "at": "q = (0, 1/7, 0)", "equivalent_wavevectors": 2, "frequency_cm-1": 20, "speed_km_per_s": 2.7, "lifetime_ps": 81, "percent_of_heat": 2.0}, {"branch": 3, "at": "q = (1/7, 1/7, 0)", "equivalent_wavevectors": 4, "frequency_cm-1": 104, "speed_km_per_s": 8.8, "lifetime_ps": 4.2, "percent_of_heat": 2.0}, {"branch": 2, "at": "q = (1/7, 0, 0)", "equivalent_wavevectors": 2, "frequency_cm-1": 42, "speed_km_per_s": 5.2, "lifetime_ps": 19, "percent_of_heat": 1.9}], "heat_capacity_weighted_anharmonic_linewidth_percent_of_frequency": 4.0, "cubic_forces_at_classical_thermal_displacements_percent_of_harmonic": 20, "four_phonon_percent_of_heat_carrying_phonons_scattering": 16, "tunnelling_percent_of_conductivity": 12}, "structure": {"cell": {"a": 5.784, "b": 6.201, "c": 7.059}, "sites": [["Mn", "4c", 0.25, 0.25, 0.25], ["V", "4e", 0, 0.25, 0.7086], ["O", "8h", 0, 0.0487, 0.2395], ["O", "8i", 0.2338, 0.25, 0.5681]], "relaxed_in": "r²SCAN+U (U = 1.7 eV on Mn and 1 eV on V)", "starting_structure": "a calculated one from the Materials Project"}, "ground_state": {"method": "r²SCAN+U", "program": "dft", "energy_above_hull_meV_per_atom": 5, "magnetic_order": "antiferromagnetic"}, "notes_on_the_results": {"notes": ["The forces are those of the antiferromagnetic state that was calculated, at 0 K. Its spins or orbitals then have less symmetry than the crystal, so the fit averages the force constants over their domains, and misses the harmonic forces by 0.6%. Heat that the spins carry is left out, and so is their scattering of phonons. That scattering would lower the lattice's part, above all where the spins are disordered. In our test at 300 K, MnF₂, MnO and MnTe, and NiO and Fe₂O₃ with a U, came out at 0.7 to 1.4 times their measured conductivities, but Cr₂O₃ at 3.4 times.", "The conductivity would be 19% higher without four-phonon scattering, and 1% lower in the relaxation-time approximation.", "Our own correction for the longest sound waves, which phono3py's mesh samples poorly, gives 10% of the conductivity.", "The grains' walls are taken to scatter every phonon. The conductivity in grains includes 0.73 W/(m K) of tunnelling, which was calculated again with the walls' scattering added to the modes' widths. The values by axis within one grain include tunnelling.", "Tunnelling isn't calculated again for the mean values without four-phonon scattering and with one isotope of each element, but is held at 0.73 W/(m K).", "By the fitted force constants, the lowest optical mode at Γ is 81 cm⁻¹, with 52% of its kinetic energy on Mn, 30% on O (29% on O2) and 18% on V; and the lowest mode of the waves that double the cell, at the zone-boundary point q = (0, 0, 1), is 83 cm⁻¹, with 41% of its kinetic energy on V, 38% on Mn and 20% on O (11% on O1). A mode can be low because its atoms are heavy, so these shares needn't show which atom is held most loosely.", "At 600 K its phonons are strongly damped. Heat then also shifts their frequencies, which is left out, and can change the value by a third or more.", "A separate calculation of its harmonic spectrum, by frozen waves, found no imaginary mode at its own wavevectors."]}, "run_times": {"this_property": ["Drawing of randomly displaced supercells: 3 s on 4 vCPUs (Intel Xeon).", "r²SCAN+U single point, 62 runs (spin-polarised): from 27 s (72 atoms, 2×2×2 k-mesh) to 3.3 min (120 atoms, 18 k-points) on 16 vCPUs, summing to 64 min.", "PBEsol+U single point, 4 runs (24 atoms, spin-polarised): from 10 s (24 k-points, light settings) to 17 s (32 k-points) on 4 vCPUs (AMD EPYC), summing to 50 s.", "PBEsol+U single point (24 atoms, 144 k-points, spin-polarised): 16 s on 16 vCPUs (AMD EPYC).", "PBEsol+U search for the lowest filling of the orbitals, 2 runs (24 atoms, 15 k-points, spin-polarised, light settings): 6 s each on 4 vCPUs (AMD EPYC).", "PBEsol+U relaxation (24 atoms, 32 k-points, spin-polarised, 6 steps): 23 s on 16 vCPUs (AMD EPYC).", "PBEsol+U single point with band energies, 2 runs (24 atoms, 144 k-points, spin-polarised): 13 s (bands at 10 k-points) and 24 s (bands at 87 k-points) on 16 vCPUs (AMD EPYC).", "PBEsol+U DFPT permittivity and Born charges with their ground state (24 atoms, 64 k-points, further k-points of its own for the field's response, spin-polarised): 90 s on 16 vCPUs (AMD EPYC).", "phono3py and FourPhonon, phonon Boltzmann transport with three-phonon scattering and randomly sampled four-phonon processes, after a fit of force constants to given forces (12 atoms, 686 three-phonon q-points): 3.9 min on 16 vCPUs (AMD EPYC).", "Together these used 19 vCPU-hours."]}}